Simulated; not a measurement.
{"formula": "HfSb2", "space_group": "Pnnm", "property": "plasma frequency and Fermi velocity", "method": {"name": "r²SCAN", "program": "The DFT code and BoltzTraP2 26.3.1", "known_error": "In our tests on 28 metals, its plasma frequencies missed the measured ones by 13% in the median and were mostly too high, most of all in the magnets Fe and FeSn, at 1.7 and 2.6 times the measured."}, "notes": ["BoltzTraP2 interpolated the bands from 480 irreducible k-points. The sums over the Fermi surface are at 300 K, without spin–orbit coupling. The plasma frequency is Drude's, unscreened. All electrons are taken to have one mean free path λ, which isn't calculated. Correlations that make electrons heavier are left out."], "values": {"plasma_frequency_eV": 1.59, "rms_fermi_velocity_1e5_m_per_s": 3.86, "resistivity_times_mean_free_path_1e-16_ohm_m2": 83.3, "lowest_plasma_frequency_eV": 1.2, "highest_plasma_frequency_eV": 1.89, "resistivity_times_mean_free_path_along_best_axis_1e-16_ohm_m2": 62.9, "resistivity_times_mean_free_path_along_worst_axis_1e-16_ohm_m2": 134}, "structure": {"cell": {"a": 9.947, "b": 15.057, "c": 3.893}, "sites": [["Hf", "4g", 0.021, 0.2516, 0], ["Hf", "4g", 0.1672, 0.9934, 0], ["Sb", "4g", 0.1182, 0.4424, 0], ["Sb", "4g", 0.2687, 0.8025, 0], ["Sb", "4g", 0.3387, 0.1572, 0], ["Sb", "4g", 0.487, 0.6041, 0]], "relaxed_in": "r²SCAN", "starting_structure": "a measured one from the Crystallography Open Database"}, "ground_state": {"method": "r²SCAN", "program": "dft", "energy_above_hull_meV_per_atom": 0, "magnetic_order": "none"}, "notes_on_the_results": {"notes": ["The plasma frequency is 1.89 eV along b, 1.61 along c and 1.20 along a, with a root mean square of 1.59. On their own k-mesh, these sums have 0.16 states per eV and atom at the Fermi level.", "The resistivity times λ is 62.9 × 10⁻¹⁶ Ω m² along b, 79.0 along c and 134 along a, with a harmonic mean of 83.3."]}, "run_times": {"this_property": ["r²SCAN single point with band energies, 7 runs (24 atoms, 84 k-points): from 29 s (bands at 36 k-points) to 2.6 min (bands at 480 k-points) on 16 vCPUs (AMD EPYC), summing to 12 min.", "BoltzTraP2, band interpolation and Boltzmann transport, 4 runs (24 atoms): from 2 s (10 bands, 36 irreducible k-points) to 4 s (11 bands, 480 irreducible k-points) on 4 vCPUs (AMD EPYC), summing to 11 s.", "Together these used 3.3 vCPU-hours."]}}